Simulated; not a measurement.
{"formula": "Sr2Au4GaSi3", "space_group": "P-4m2", "property": "optical response and colour of a metal", "method": {"name": "r²SCAN", "program": "dft", "known_error": "In our tests on 21 metals, its reflectance near 633 nm missed the measured one by 4 percentage points in the median, but by 19 to 28 in copper, TiN and AuAl₂, and in an earlier test by 38 in VN."}, "notes": ["The spectrum is that of independent particles, without local fields or spin–orbit coupling. The free electrons' damping isn't calculated, but taken as 0.1 eV. The transitions between bands are smeared by 0.1 eV, and their lifetimes, which would smooth peaks and dips, are left out.", "A reflectance is a flat surface's at normal incidence, and the colour is that of its mirror reflection in daylight. They and ε are means over polarisations. The film is free-standing and has that mean ε, and the sunlight is AM1.5G. The sphere is far smaller than the wavelength, and a value for a range is a mean over photon energy.", "r²SCAN puts the filled d bands of Au too high, so any transitions from them begin too low, in a true metal by some tenths of an eV.", "The lowest plasmon is taken as the first energy at which ε₁ rises through zero with an ε₂ under 2, or under 5 if that zero is sharp. The strongest peak of energy loss can lie far higher. Over 8 eV ε₁ often grazes zero, so the plasmon can be many eV wide, and another zero could have counted. Its energy hasn't been tested against measurement."], "structure": {"cell": {"a": 4.402, "c": 10.432}, "sites": [["Sr", "2g", 0, 0.5, 0.2477], ["Au", "1a", 0, 0, 0], ["Au", "1b", 0.5, 0.5, 0], ["Au", "2g", 0, 0.5, 0.6322], ["Ga", "1c", 0.5, 0.5, 0.5], ["Si", "1d", 0, 0, 0.5], ["Si", "2g", 0, 0.5, 0.8707]], "relaxed_in": "r²SCAN", "starting_structure": "a calculated one from the Alexandria database"}, "values": {"unscreened_plasma_energy_of_free_electrons_eV": 5.54, "least_unscreened_plasma_energy_over_polarisations_eV": 5.12, "polarisation_of_plasmon_and_onset": "across c", "lowest_plasmon_eV": 13.25, "interband_onset_eV": null, "reflectance_percent": {"450 nm": 50, "550 nm": 54, "633 nm": 54, "650 nm": 57}, "permittivity_at_633_nm": {"ε1": -3.4, "ε2": 13}, "interband_ε2": {"0.5 eV": 45, "0.75 eV": 32, "1 eV": 21, "1.25 eV": 16, "1.5 eV": 15, "2 eV": 13, "3 eV": 8.1, "5 eV": 6.2}, "plasmonic_quality_−ε1/ε2_at_633_nm": 0.26, "colour_CIELAB": {"L*": 78, "a*": -1, "b*": 3, "C*": 3}, "sunlight_absorbed_by_an_opaque_piece_percent": 37, "daylight_through_a_10_nm_film_percent": 30, "width_of_hyperbolic_range_eV": 0.0, "absorption_of_a_small_sphere_in_water_um2_per_um3": {"400 to 700 nm": 23, "700 to 1350 nm": 6.7}, "mean_interband_ε2_from_800_to_2500_nm": 23}, "ground_state": {"method": "r²SCAN", "program": "dft", "energy_above_hull_meV_per_atom": 13, "magnetic_order": "none"}, "notes_on_the_results": {"notes": ["The free electrons' plasma energy is 5.54 eV (5.7 across c and 5.1 along c). The plasmon is given for light polarised across c, where the crystal conducts best. That polarisation's ε₁ first rises through zero at 2.06 eV, but with an ε₂ of 16 that is too damped to count as a plasmon. The lowest zero that is sharp, or has little loss, is the plasmon at 13.25 eV.", "For light polarised across c, the ε₂ of the transitions between bands is already over 1 at 0.3 eV, the lowest energy that is looked at, so no onset is given. A clear window, in which it stays under 1 just above the plasmon, is looked for only where the plasmon lies under 5 eV.", "At 633 nm, depending on the polarisation, it reflects 52% across c and 60% along c, a contrast of 9 points by the unrounded values.", "The absorption of a small sphere of it in water has no strong, clear peak between 0.5 and 5 eV, but rises to 61 μm² per μm³ by 5 eV. The sphere's plasmon needs ε₁ near −3.5 and a small ε₂.", "From 2.84 eV to 4.82 eV, ε₁ is negative for one polarisation and positive for another, and that is the widest of several such stretches. But to count as hyperbolic it has to be larger in size than ε₂ in both, and no such range is 0.05 eV wide. Within that stretch it comes nearest at 3.12 eV, where ε is −3.6 + 8.8i across c and 2.6 + 6.5i along c."]}, "run_times": {"this_property": ["r²SCAN single point with independent-particle optics (10 atoms, 294 k-points, 147-point k-mesh for the optics, 132 bands, k·p interpolation between the k-points): 77 s on 4 vCPUs (AMD EPYC)."]}}